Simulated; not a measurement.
{"formula": "Ra2Cu2VF12", "space_group": "P-1", "property": "a calculation that gave no result", "of": {"calculation": "magnetocrystalline anisotropy", "settings": {"functional": "r2SCAN", "self-consistent": false}}, "method": {"name": "magnetocrystalline anisotropy, for the crystal as relaxed in r²SCAN+U (U = 3 eV on Cu and 1 eV on V)", "program": "dft"}, "notes": ["The remaining notes are on the crystal's structure and ground state.", "Nearly all the compounds of Ra from which the hull is built are copies of like elements' compounds, so a missing competing phase is likelier than usual.", "In our tests on five chlorides and bromides, the gap in r²SCAN with a U was up to 1.5 eV too narrow. We have tested no fluoride, whose gap may be several eV too narrow.", "r²SCAN+U can choose the wrong magnetic order, or give one to a crystal that really has none."], "caution": "The crystal's structure or ground state is in some doubt; see the notes after the results.", "structure": {"cell": {"a": 5.381, "b": 7.169, "c": 7.438, "alpha": 65.15, "beta": 69.61, "gamma": 71.9}, "sites": [["Ra", "2i", 0.2213, 0.2881, 0.286], ["Cu", "2i", 0.45, 0.7134, 0.3319], ["V", "1a", 0, 0, 0], ["F", "2i", 0.0424, 0.7431, 0.9964], ["F", "2i", 0.0951, 0.8852, 0.2522], ["F", "2i", 0.2364, 0.4561, 0.5573], ["F", "2i", 0.3254, 0.8455, 0.5282], ["F", "2i", 0.3613, 1.0085, 0.8612], ["F", "2i", 0.4585, 0.4095, 0.8646]], "relaxed_in": "r²SCAN+U (U = 3 eV on Cu and 1 eV on V)", "starting_structure": "a guess, made by putting other elements into another crystal's structure, with its cell estimated from like compounds, by learned potentials and a fit to DFT's volumes"}, "ground_state": {"method": "r²SCAN+U", "program": "dft", "energy_above_hull_meV_per_atom": 2, "magnetic_order": "ferrimagnetic", "kind_of_order_is_decided_in_this_method": false}, "notes_on_the_results": {"notes": ["The anisotropy is not settled, since second variation couldn't be solved, and self-consistent runs alone aren't made for an order of so low a symmetry. The finest k-mesh has 80 points, with a smearing of 0.05 eV.", "The remaining notes are on the crystal's structure and ground state.", "The magnetic order is undecided, since the lowest states are too close to rank with confidence."]}, "run_times": {"this_calculation": ["r²SCAN single point with force-theorem magnetic anisotropy, stopped by an error (17 atoms, 45 k-points, spin-polarised): 25 s on 16 vCPUs (AMD EPYC).", "r²SCAN single point, 2 runs (17 atoms, spin-polarised): 16 s (45 k-points) and 52 s (80 k-points) on 16 vCPUs.", "pymatgen, Ewald sums of magnetic dipoles: 1 s on 4 vCPUs (AMD EPYC).", "Together these used 25 vCPU-minutes."]}}